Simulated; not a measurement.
{"formula": "Cs2LaPuSe4", "space_group": "P2/m", "property": "orbital make-up of the electronic states", "method": {"name": "r²SCAN+rVV10, with Löwdin's projections of the states", "program": "our DFT code", "known_error": "In our tests on 61 crystals, our DFT code and VASP agreed within 0.05 eV on a centre and 1 point on a share nine times in ten, but another choice of orbitals often changes a share by 10 to 60% of itself, and typically moves a centre by 0.1 eV, or by 0.3 for an early metal's d and 0.7 for a metal's p."}, "notes": ["Our DFT code projects the states on free atoms' orbitals, made orthogonal by Löwdin's method, and our own script averages over energy, so counts and shares are approximate.", "A shell's centre is the mean energy of the middle 80% of its filled states, over all its element's atoms, and its marks are the means around their 10% and 90% points. Its count includes its share of the bonds, so a formally empty shell has one too.", "Energies are from the valence-band top, and states are counted down to −12 eV, or −17 for Cs 5p, La 5d, Pu 6d and Se 4p. A shell may have gaps between its marks, so its centre is a mean and needn't be a level. Weight in a distant band can pull a mark far out, and the centre too.", "In reality the 5f states of Pu are much changed by spin–orbit coupling and by correlation, which are left out, so their figures are only a rough guide.", "The shares of the highest filled and the lowest empty state are means over any states that are degenerate with them. Those within 0.3 eV can differ, since a flatter band nearby can outweigh that state.", "The rest of the states lies in shells that aren't named, such as most elements' outer s, or in no orbital, as between the atoms. Most metals' empty p shells aren't projected on, so their neighbours' counts and shares take in part of that weight.", "The empty d shell of Cs isn't projected on, so the other atoms' shares take in part of that weight.", "The d shells of La and Pu are wide enough to take in part of the neighbours' states, so their weight in the filled states can be too high.", "The f shell of La is empty in the free atom, so its count is mixed in from other states, and its weight in the filled states depends much on the projection.", "These states are calculated without spin–orbit coupling, which would split Cs 5p and Se 4p.", "The remaining notes are on the crystal's structure and ground state.", "A partly filled 5f shell has several states in r²SCAN, and a calculation can end in one that is up to 0.1 eV per atom above the lowest, with another gap and another ranking of the magnetic orders.", "r²SCAN puts the filled 5f levels of plutonium too high and the empty ones too low, so the real gap may be much wider than r²SCAN's.", "With spin–orbit coupling a gap in r²SCAN+rVV10 is usually too narrow, so it needn't be nearer the real one than the gap without.", "r²SCAN+rVV10 can choose the wrong magnetic order, or give one to a crystal that really has none."], "caution": "The crystal's structure or ground state is in some doubt; see the notes after the results.", "structure": {"cell": {"a": 7.591, "b": 4.413, "c": 8.681, "beta": 107.05}, "sites": [["Cs", "1a", 0, 0, 0], ["Cs", "1e", 0.5, 0.5, 0], ["La", "1f", 0, 0.5, 0.5], ["Pu", "1g", 0.5, 0, 0.5], ["Se", "2m", 0.2366, 0, 0.6923], ["Se", "2n", 0.2772, 0.5, 0.3112]], "relaxed_in": "r²SCAN+rVV10", "starting_structure": "a calculated one from the Alexandria database"}, "values": {"filled_shells": {"Cs 5p": {"electrons_per_atom": 6.0, "centre_eV": -9.01, "lower_mark_eV": -9.4, "upper_mark_eV": -8.8}, "La 5d": {"electrons_per_atom": 1.7, "centre_eV": null, "lower_mark_eV": null, "upper_mark_eV": -1.8}, "La 4f": {"electrons_per_atom": 0.2, "centre_eV": -1.66, "lower_mark_eV": -2.6, "upper_mark_eV": -1.0}, "Pu 6d": {"electrons_per_atom": 2.0, "centre_eV": null, "lower_mark_eV": null, "upper_mark_eV": -1.9}, "Pu 5f": {"electrons_per_atom": 5.3, "centre_eV": -0.67, "lower_mark_eV": -1.9, "upper_mark_eV": -0.1}, "Se 4p": {"electrons_per_atom": 4.8, "centre_eV": -2.19, "lower_mark_eV": -3.2, "upper_mark_eV": -1.4}}, "shares_within_0.3_eV_of_the_valence_band_top_percent": {"Pu 5f": 91, "Se 4p": 7, "La 5d": 1, "Pu 6d": 1, "the rest": 1}, "shares_within_0.3_eV_of_the_conduction_band_bottom_percent": {"Pu 5f": 90, "Se 4p": 5, "La 5d": 3, "Pu 6d": 1, "the rest": 2}, "shares_of_the_highest_filled_state_percent": {"Pu 5f": 54, "Se 4p": 43, "La 4f": 2, "the rest": 1}, "shares_of_the_lowest_empty_state_percent": {"Pu 5f": 98, "La 5d": 1, "the rest": 1}, "other_spins_edge_below_the_valence_band_top_eV": 1.15, "other_spins_edge_above_the_conduction_band_bottom_eV": 0.71, "top_and_bottom_have_opposite_spins": false}, "ground_state": {"method": "r²SCAN+rVV10", "program": "our DFT code", "energy_above_hull_meV_per_atom": 4, "magnetic_order": "ferromagnetic", "kind_of_order_is_decided_in_this_method": false}, "notes_on_the_results": {"notes": ["Part of La 5d lies far down, among the s bands, which pull its lower mark down to −11.1 eV, and can pull its centre too, which comes out at −3.21 eV, so neither is given as a value.", "Part of Pu 6d lies far down, among the s bands, which pull its lower mark down to −12.3 eV, and can pull its centre too, which comes out at −4.19 eV, so neither is given as a value.", "The highest energy at which Cs 5p holds most of the states is −8.71 eV, and the next band begins 4.80 eV above that.", "The remaining notes are on the crystal's structure and ground state.", "The ground state's moments on plutonium are the spins alone, without the orbital moments that spin–orbit coupling brings. The real moments on plutonium, and their order, may be quite different, or they may vanish.", "The magnetic order is undecided, since the lowest states are too close to rank with confidence.", "The gap depends on the order: in r²SCAN+rVV10 and on the same k-points, another state, with opposed spins and no net moment, has a gap that is 0.06 eV wider."]}, "run_times": {"this_property": ["Our DFT code, r²SCAN+rVV10 single point with density of states (8 atoms, 112 k-points, 728-point k-mesh for the density of states, spin-polarised): 94 s on 16 vCPUs (Intel Xeon)."]}}